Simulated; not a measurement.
{"property": "XPS core-level shifts at a defect", "host": "rutile SnO₂", "formula": "SnO2", "space_group": "P4_2/mnm", "defect": "Ni on a site of Sn", "symbol": "Ni_Sn(0)", "charge": 0, "series": ["Core-level shifts of the host's atoms around a guest on a site of Sn in rutile SnO₂"], "method": "Every value is calculated by DFT, and not measured, in the plane-wave PAW program VASP 6.6.1. The cell has 120 sites, on a lattice from r²SCAN in our DFT code, with one mean-value k-point, a cutoff of 410 eV, a finer grid for the density than usual and the PAW files Ni, O and Sn_d. The start is the lowest state of this charge in an earlier search of many sites, shapes and spins, in r²SCAN and HSE06. Its relaxation is in the meta-GGA r²SCAN, as a closed shell. That state's bonds, charges and core levels are used to choose at most three atoms, within 5.5 Å of the defect. On that structure, r²SCAN, the screened hybrid HSE06 and the GGA PBEsol give each one's binding energy as the difference of two total energies (ΔSCF), without and with a whole core hole. Its electron leaves the cell, the valence electrons relax, and the atoms and the other core electrons are held. The hole has no spin, and there is no spin–orbit coupling. Such an energy holds a constant of the PAW file, so only its shift is given, from a reference in the same supercell. Our own code aligns each cell with the perfect one by its far atoms' core levels, and takes out the potential of a charged defect's images, as Kumagai and Oba's point charges (Phys. Rev. B 89, 195205) in the crystal's calculated static permittivity. Bader charges are from critic2, with the smooth valence density summed in the whole density's basins, so they can differ from all-electron ones. The warm-ups start from neutral atoms' density, which in a charged cell draws a harmless warning from VASP's mixer (BRMIX).", "definitions": "A positive shift is to a higher binding energy. It's that between two peaks of one sample, with one Fermi level, in the limit of few defects. A defect that moves the Fermi level also moves all the peaks together, which isn't counted. A charged defect's own potential is counted, with no screening by free carriers or by a nearby defect of the other sign. The initial-state part is from the Kohn–Sham core level in the ground state, and the screening part is the rest, which is negative where the electrons screen the hole better than at the reference. The final state is the one that an SCF with a closed shell reached, and there are no satellites, widths or intensities. Few atoms lie beside a dilute defect, so a shift doesn't show that its peak could be seen. A small v is a vacancy.", "lab_check": "This method missed its lab check, whose mark was a mean miss of 25%. On 36 shifts of a host's atom with one or two known bonds changed, r²SCAN's mean miss was 0.63 eV, or 56% of the measured shifts' mean size (59% in HSE06 and 52% in PBEsol). Of the 34 that were measured at 0.3 eV or more, it gave 33 the right sign and 1 almost no shift, but it gave the smaller shift of Si–H in silicon the wrong sign. All are lines of O, C, Si, Ge or As, so no metal's line was checked, and none was measured at a lone defect in a bulk crystal. They are of the same bond at a surface, at an interface or in a film, where its strain, screening and charge differ. Our shift was too large in 13 of the 14 where our defect was charged (mostly O–H), and too small in 15 of the 22 where it was neutral. On 6 shifts between two forms of a guest, mostly in heavily doped or implanted samples, r²SCAN's mean miss was 2.55 eV (89%), with every sign right. Most of that miss is from two shifts in SiO₂ between forms of opposite charge, which it made about 2.5 times too large.", "known_error": "In our tests in r²SCAN, a cell about twice as large moved 35 shifts at 16 charged defects by a mean 0.02 eV (1.5% of their mean size) and at most 0.08, and 12 shifts at 6 neutral ones by a mean 0.04 eV (6%) and at most 0.15, at a deep defect in silicon. A cutoff of 600 eV with harder PAW files for the light elements moved 20 shifts by a mean 0.01 eV (0.7%). Like atoms' core levels in the perfect cells differ by up to 0.04 eV, and mostly by under 0.01, so a shift of under 0.1 eV means little. Searching 47 defects again, with three times the random moves, found a state that was over 0.1 eV lower at 5 of their 154 stable charges (3%), all in oxides.", "notes": ["Ni's own line isn't given, as this defect is the reference for Ni's other forms in this crystal."], "lines": [{"line": "O 1s", "atom": "O2", "which": "the O whose bonds the defect changes most, or one of several such, which is on or near a site of its own, 1.9 Å from the nearest part of the defect", "neighbours_in_r²SCAN": "1 Ni at 1.93 Å and 2 Sn at 2.08 to 2.09 Å", "Bader_charge_in_r²SCAN_e": -1.12, "against": "the line of O in the perfect crystal", "note": "With the hole the lowest empty level lies only 0.18 eV in PBEsol above the highest filled one, at this k-point. So some charge may have fallen towards that hole, or another final state may lie close by, and this shift is less sure.", "shift_eV": {"r²SCAN": -0.34, "HSE06": -0.3, "PBEsol": -0.31}, "agreement_between_methods": "The three methods agree on the sign. They span 0.04 eV, or 13% of their mean size.", "parts_in_r²SCAN_eV": {"initial_state": 0.22, "screening": -0.56}, "alignment_and_images_included_in_r²SCAN_eV": -0.14, "reference_sites_in_r²SCAN": [{"neighbours": "3 Sn at 2.06 to 2.07 Å", "Bader_charge_e": -1.29}]}, {"line": "Sn 3d", "atom": "Sn19", "which": "of the Sn at and around the defect, the one with the largest initial-state shift, which is on or near a site of its own, 4.8 Å from the nearest part of the defect", "neighbours_in_r²SCAN": "6 O at 2.05 to 2.07 Å", "Bader_charge_in_r²SCAN_e": 2.58, "against": "the line of Sn in the perfect crystal", "shift_eV": {"r²SCAN": -0.04, "HSE06": -0.03, "PBEsol": -0.03}, "agreement_between_methods": "The three methods agree that it's within 0.1 eV of zero. They span 0.01 eV.", "parts_in_r²SCAN_eV": {"initial_state": -0.03, "screening": -0.01}, "alignment_and_images_included_in_r²SCAN_eV": -0.14, "reference_sites_in_r²SCAN": [{"neighbours": "6 O at 2.06 to 2.07 Å", "Bader_charge_e": 2.58}]}], "structure_in_r²SCAN": {"shape": "One Ni lies on a 6-fold site of Sn, with 6 O at 1.93 Å.", "largest_force_eV_per_Å": 0.04, "triplet_above_the_closed_shell_at_this_structure_and_k_point_eV": 0.85, "nearest_and_most_shifted_atoms": {"columns": "atom, x, y and z (Å from the defect's middle), Bader charge (e), and initial-state shift (eV; O 1s and Sn 3d) from its own site in the perfect crystal, or for one of the defect's own atoms from its reference", "rows": ["Ni1 0.000 0.000 0.000 +1.52 –", "O2 0.877 -0.880 1.472 -1.12 +0.22", "O3 -0.877 0.880 1.472 -1.12 +0.22", "O4 -0.877 0.880 -1.472 -1.12 +0.22", "O5 0.877 -0.880 -1.472 -1.12 +0.22", "O6 1.366 1.365 0.000 -1.12 +0.19", "O7 -1.366 -1.365 0.000 -1.12 +0.19", "Sn8 0.000 0.000 3.143 +2.57 -0.01", "Sn9 0.000 0.000 -3.142 +2.57 -0.01", "O10 3.330 -1.476 0.000 -1.28 -0.07", "O11 -3.330 1.476 0.000 -1.28 -0.07", "O12 -1.470 3.335 0.000 -1.28 -0.04", "O13 1.470 -3.336 0.000 -1.28 -0.04", "Sn14 2.335 2.325 1.590 +2.58 +0.01", "Sn15 2.335 2.325 -1.590 +2.58 +0.01", "Sn16 -2.335 -2.325 -1.590 +2.58 +0.00", "O17 3.265 3.251 0.000 -1.28 +0.09", "O18 -3.265 -3.251 0.000 -1.28 +0.09", "Sn19 -0.003 -4.764 0.000 +2.58 -0.03"]}, "primitive_cell_Å": ["0.0000 0.0000 3.2007", "4.7596 0.0000 0.0000", "0.0000 4.7596 0.0000"], "supercell_matrix": [[-2, 2, -1], [2, -1, -2], [-2, -2, 1]], "nearest_image_Å": 12.4}, "run_times": ["r²SCAN relaxation in VASP, with core levels and a triplet's single point (120 atoms): 525 s on 16 vCPUs (AMD EPYC).", "r²SCAN relaxation of the perfect cell in VASP, with core levels (120 atoms): 289 s on 16 vCPUs (AMD EPYC).", "r²SCAN single point in VASP, and its Bader charges in critic2, 2 runs (120 atoms): 354 to 416 s each on 16 vCPUs (AMD EPYC, Intel Xeon).", "r²SCAN single points without a core hole and with each, in VASP, from a semilocal warm-up, 3 runs (120 atoms): 552 to 660 s each on 16 vCPUs (AMD EPYC, Intel Xeon).", "HSE06 single point without a core hole, in VASP, from a semilocal warm-up, 2 runs (120 atoms): 820 to 1,287 s each on 16 vCPUs (AMD EPYC).", "HSE06 single point with a core hole, in VASP, from a semilocal warm-up, 4 runs (120 atoms): 551 to 1,383 s each on 16 vCPUs (AMD EPYC, Intel Xeon).", "PBEsol single points without a core hole and with each, in VASP, from a semilocal warm-up, 3 runs (120 atoms): 260 to 290 s each on 16 vCPUs (AMD EPYC).", "PBEsol single point without a core hole, in VASP, from a semilocal warm-up (120 atoms): 115 s on 16 vCPUs (AMD EPYC)."]}